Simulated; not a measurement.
{"formula": "NdMoReO8", "space_group": "P2_1/c", "property": "electric field gradients and quadrupole couplings", "method": {"name": "r²SCAN", "program": "our DFT code", "known_error": "In our tests on 74 crystals, 83 quadrupole couplings of various elements lay typically 10% from the measured ones, and within 25% four times in five, though small ones can be far off."}, "notes": ["The gradients are for atoms at rest. Vzz is the tensor's principal value of largest size. A coupling is the size of eQVzz/h, for the isotope's tabulated quadrupole moment Q (Stone, IAEA, INDC(NDS)-0833, 2021). A site's number counts its element's sites in the structure's order. The gradients are calculated with harder PAW data than usual, which can change the gradients at elements other than Re by about a tenth.", "Spin–orbit coupling is left out, which can move the gradients at and beside Re. In our tests it moved some heavy elements' by next to nothing, and Bi's in Bi₂Se₃ by over half.", "Any hyperfine field from the 4f moments of Nd is left out.", "The remaining notes are on the crystal's structure and ground state.", "Nd is calculated as trivalent, with its 4f electrons held in the core, so their moment and levels are left out. Its PAW file is pslibrary's, regenerated with an added f projector that was set by agreement with VASP.", "The gap in r²SCAN is usually too narrow, but the 4f levels that are left out, above all Pr's and Tb's, can really lie inside a wide gap, and make the real one narrower still.", "The ground state's values with spin–orbit coupling are our DFT code's without it, plus the changes that VASP finds in r²SCAN, since our DFT code can't add it with our PAW files that hold 4f electrons in the core."], "structure": {"cell": {"a": 6.214, "b": 9.854, "c": 13.16, "beta": 111.43}, "sites": [["Nd", "4e", 0.1809, 0.2383, 0.3754], ["Mo", "4e", 0.1547, 0.6647, 0.921], ["Re", "4e", 0.3726, 0.0093, 0.1533], ["O", "4e", 0.052, 0.1751, 0.5167], ["O", "4e", 0.077, 0.7219, 0.3093], ["O", "4e", 0.1656, 0.0004, 0.3725], ["O", "4e", 0.1577, 0.6033, 0.6513], ["O", "4e", 0.3034, 0.0755, 0.0238], ["O", "4e", 0.3638, 0.0745, 0.8078], ["O", "4e", 0.3933, 0.1376, 0.245], ["O", "4e", 0.4268, 0.7115, 0.0168]], "relaxed_in": "r²SCAN", "starting_structure": "a measured one from the Crystallography Open Database"}, "values": {"sites": {"Nd": {"Vzz_1e21_V_per_m2": null}, "Mo": {"Vzz_1e21_V_per_m2": -1.43, "asymmetry": 0.22, "isotope": "95Mo", "quadrupole_coupling_size_MHz": 0.758, "highest_NQR_line_MHz": 0.225}, "Re": {"Vzz_1e21_V_per_m2": -2.11, "asymmetry": 0.38, "Vzz_axis": "at 68° to its shortest bond (to O)", "isotope": "187Re", "quadrupole_coupling_size_MHz": 99.2, "highest_NQR_line_MHz": 29.0}, "O1": {"Vzz_1e21_V_per_m2": 2.3, "asymmetry": 0.18, "isotope": "17O", "quadrupole_coupling_size_MHz": 1.42, "highest_NQR_line_MHz": 0.424}, "O2": {"Vzz_1e21_V_per_m2": 2.17, "asymmetry": 0.6, "isotope": "17O", "quadrupole_coupling_size_MHz": 1.34, "highest_NQR_line_MHz": 0.38}, "O3": {"Vzz_1e21_V_per_m2": 2.44, "asymmetry": 0.26, "isotope": "17O", "quadrupole_coupling_size_MHz": 1.51, "highest_NQR_line_MHz": 0.448}, "O4": {"Vzz_1e21_V_per_m2": 3.5, "asymmetry": 0.18, "isotope": "17O", "quadrupole_coupling_size_MHz": 2.17, "highest_NQR_line_MHz": 0.645}, "O5": {"Vzz_1e21_V_per_m2": 3.29, "asymmetry": 0.27, "isotope": "17O", "quadrupole_coupling_size_MHz": 2.04, "highest_NQR_line_MHz": 0.602}, "O6": {"Vzz_1e21_V_per_m2": 3.77, "asymmetry": 0.1, "isotope": "17O", "quadrupole_coupling_size_MHz": 2.33, "highest_NQR_line_MHz": 0.698}, "O7": {"Vzz_1e21_V_per_m2": 2.86, "asymmetry": 0.12, "isotope": "17O", "quadrupole_coupling_size_MHz": 1.77, "highest_NQR_line_MHz": 0.529}, "O8": {"Vzz_1e21_V_per_m2": 2.46, "asymmetry": 0.23, "isotope": "17O", "quadrupole_coupling_size_MHz": 1.52, "highest_NQR_line_MHz": 0.453}}}, "ground_state": {"method": "r²SCAN", "program": "our DFT code", "energy_above_hull_meV_per_atom": 0, "magnetic_order_without_4f_moments": "none"}, "notes_on_the_results": {"notes": ["In 10²¹ V/m², Vzz comes out as −7.26 (asymmetry 0.70) at Nd. That isn't given as a value, since the 4f electrons are frozen as a round shell, which leaves out their own gradient.", "By Löwdin's projections, Re's d orbitals hold 4.56 electrons, and dxy + dx²−y² − (dxz + dyz)/2 − dz² is +0.01, with z along the axis of Vzz. These counts move charge from anions to cations, so they compare only between sites with like neighbours, and to about 0.03 electron. A positive imbalance makes Vzz more positive, but uneven p orbitals, which aren't counted, often outweigh it."]}, "run_times": {"this_property": ["Our DFT code, r²SCAN single point with electric field gradients (44 atoms, 60 k-points, 800 eV cutoff): 75 s on 16 vCPUs (AMD EPYC).", "Our DFT code, r²SCAN single point (44 atoms, 60 k-points): 45 s on 16 vCPUs (AMD EPYC).", "Together these used 32 vCPU-minutes."]}}